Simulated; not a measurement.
{"formula": "Zn2TiWO6", "space_group": "R3", "property": "effective masses", "method": {"name": "r²SCAN+U without spin–orbit coupling or phonons, as the bare bands' conductivity masses, averaged over each edge's carriers at 300 K", "program": "The DFT code and BoltzTraP2 26.3.1", "known_error": "We have no test on magnets, whose masses depend strongly on the functional and the U."}, "notes": ["A carrier's mass is the harmonic mean over directions.", "The distance to the next band is the least at one k-point, among the states within 0.1 eV of the edge.", "Spin–orbit coupling on its heavy atoms can change the masses markedly.", "The moments are held in their order, which a real crystal may have lost at 300 K. Another order, even of nearly the same energy, can halve or double a heavy mass.", "These masses can depend strongly on the U, and with the same U two codes differed by a quarter in one of our tests. Real carriers in such a crystal may hop as small polarons, which are left out.", "The remaining notes are on the crystal's structure and ground state.", "The gap in r²SCAN+U may be too narrow, but a U on Mo or W can also open a gap in a crystal that is really a metal.", "The magnetic orders were compared without spin–orbit coupling, which is strong on W, and can change which is lowest.", "r²SCAN+U can choose the wrong magnetic order, or give one to a crystal that really has none."], "caution": "The crystal's structure or ground state is in some doubt; see the notes after the results.", "structure": {"cell": {"a": 5.163, "c": 13.886}, "sites": [["Zn", "3a", 0, 0, 0], ["Zn", "3a", 0, 0, 0.4885], ["Ti", "3a", 0, 0, 0.2184], ["W", "3a", 0, 0, 0.715], ["O", "9b", -0.0036, 0.6303, 0.9573], ["O", "9b", 0.0438, 0.3509, 0.793]], "relaxed_in": "r²SCAN+U (U = 1.4 eV on Ti and 3 eV on W)", "starting_structure": "a calculated one from the Alexandria database"}, "values": {"electron_mass_mₑ": 2.2, "electron_masses_by_direction_mₑ": {"in the ab plane": 2.0, "along c": 2.6}, "electron_density_of_states_mass_mₑ": 3.3, "effective_density_of_conduction_states_at_300_K_per_cm3": 1.5e+20, "distance_to_the_next_conduction_band_of_its_spin_eV": 0.26, "hole_mass_mₑ": 2.5, "hole_masses_by_direction_mₑ": {"in the ab plane": 1.9, "along c": 7.5}, "hole_density_of_states_mass_mₑ": 5.2, "effective_density_of_valence_states_at_300_K_per_cm3": 2.9e+20, "distance_to_the_next_valence_band_of_its_spin_eV": 0.42}, "ground_state": {"method": "r²SCAN+U", "program": "dft", "energy_above_hull_meV_per_atom": 81, "magnetic_order": "antiferromagnetic"}, "notes_on_the_results": {"notes": ["The magnetic cell is twice as large as the crystal's primitive cell. That folds the bands, so the next band can be the same one, brought from another wavevector.", "The remaining notes are on the crystal's structure and ground state.", "The lowest calculated mixture of competing phases rests on the fitted energy of W, with which that metal's compounds are usually off by 0.1 eV for each of its atoms, and seldom by over 0.3. Alloys and other metal-rich compounds of W are left out in r²SCAN+U, and one of them might lower the mixture."]}, "run_times": {"this_property": ["r²SCAN+U single point with band energies, 5 runs (20 atoms, 196 k-points, spin-polarised): from 25 s (bands at 46 k-points) to 97 s (bands at 320 k-points) on 16 vCPUs (AMD EPYC), summing to 5.8 min.", "BoltzTraP2, band interpolation and Boltzmann transport (20 atoms, 8 bands, 492 irreducible k-points): 9 s on 4 vCPUs (AMD EPYC).", "Together these used 94 vCPU-minutes."]}}